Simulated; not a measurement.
{"formula": "ZrC", "space_group": "Fm-3m", "property": "the elastic constants, and the bulk, shear and Young's moduli", "method": {"name": "small strains, starting from the crystal as relaxed in LDA", "program": "our DFT code", "run_in": "LDA", "as_run": ["Our DFT code strained the relaxed crystal, in LDA."], "in_general": "The cell is strained slightly along each independent direction, its atoms are relaxed, and the elastic constants are read from the stresses, in the ground state's own method and magnetic order. The moduli are Hill's means for a dense polycrystal at 0 K. They say how a perfect crystal gives at first, and nothing of when it yields or breaks. Our DFT code, VASP or ABINIT gives the forces and stresses, and our own scripts fit the constants to them. Outside our DFT code they also relax the atoms, and they correct VASP's stress for its cutoff."}, "notes": ["Our DFT code strained the relaxed crystal, in LDA."], "structure": {"cell": {"a": 4.642}, "sites": [["Zr", "4a", 0, 0, 0], ["C", "4b", 0.5, 0.5, 0.5]], "relaxed_in": "LDA", "starting_structure": "a measured one from the Crystallography Open Database"}, "values": {"bulk_modulus_in_GPa": 248, "shear_modulus_in_GPa": 177, "Young's_modulus_in_GPa": 428}, "notes_on_the_results": {"notes": ["Elastic constants in GPa (atoms relaxed under strains of about 2%): C₁₁ = 523, C₁₂ = 110, C₄₄ = 159.", "A polycrystal, by Hill's mean: bulk modulus 248 GPa, shear modulus 177 GPa, Young's modulus 428 GPa, Poisson's ratio 0.21."]}, "run_times": {"this_calculation": ["Our DFT code, LDA relaxation in a fixed cell for the elastic constants, 2 runs (2 atoms, 25×25×25 k-mesh, 1 step): 2 to 3 s each on 16 vCPUs (Intel Xeon)."]}}